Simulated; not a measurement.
{"formula": "Mg3Bi2", "space_group": "P-3m1", "property": "point defect", "of": {"defect": "N on Bi's site"}, "method": {"name": "DD-RSH-CAM supercell at one k-point, with the atoms held where r²SCAN+rVV10 left them after a search in PBEsol, and corrected for its size", "program": "VASP 6.6.1, with our DFT code for the band gap and the permittivities, and pydefect 0.10.1 for the correction"}, "notes": ["Those differ slightly, which adds to the error of any difference between the runs, and can by itself fail a check.", "An electron that might trap itself beside it wasn't sought. Only the nearest neighbours are listed, so longer bonds may be left out.", "The remaining notes are on the crystal's structure and ground state.", "Without spin–orbit coupling, the gap in r²SCAN+rVV10 of a compound of Pb, Bi or Po can be far wider than the real one, as it is in PbTe and Bi₂Te₃.", "With spin–orbit coupling a gap in r²SCAN+rVV10 is usually too narrow, so it needn't be nearer the real one than the gap without."], "caution": "Some of these results are doubtful; see the notes after them.", "structure": {"cell": {"a": 4.647, "c": 7.373}, "sites": [["Mg", "1a", 0, 0, 0], ["Mg", "2d", "1/3", "2/3", 0.3711], ["Bi", "2d", "1/3", "2/3", 0.7773]], "relaxed_in": "r²SCAN+rVV10", "starting_structure": "a calculated one from the Materials Project"}, "values": {"host_band_gap_eV": 0.18, "stable_charges": [0], "transition_levels": []}, "ground_state": {"method": "r²SCAN+rVV10", "program": "our DFT code", "energy_above_hull_meV_per_atom": 0, "magnetic_order": "none"}, "notes_on_the_results": {"notes": ["Charges from +2 to −2 were calculated, in a supercell of 50 atoms whose images lie 10.9 Å apart. There, at one mean-value k-point, away from Γ, VASP relaxed 18 defect structures with PBEsol, and then, with r²SCAN+rVV10, the best at each charge that the defect held. A relaxation stops, often at its first step in the second functional, once it is predicted to gain under 4 meV more in the first or 8 meV in the second, and that gain is counted. One that runs out of steps may have up to 50 meV left. The size correction (after Kumagai and Oba) uses a static permittivity of 27 to 31 by axis, from our DFT code's perturbation theory with r²SCAN. That functional gives this crystal a direct gap of only 0.47 eV, so the permittivity is a rough one, from a coarse k-mesh that avoids the points of high symmetry.", "VASP then ran DD-RSH-CAM on one of the defect's structures and on the perfect cell, with the atoms held. Those are the states that were stable in r²SCAN or might become so, and the hybrid hasn't tested any other charge. The valence-band top is the perfect cell's highest level, moved by r²SCAN's step from its k-point to the true top, and the gap of 0.2 eV is DD-RSH-CAM's by our DFT code. Spin–orbit coupling is left out, and may narrow that gap by up to about 1 eV. DD-RSH-CAM's share of exact exchange falls from 100% at short range to 7% at long range, which is the inverse of the crystal's electronic permittivity, and is half way between at 0.4 Å.", "The defect is neutral at every Fermi level, with no level found in the gap. No positive state was found to be stable in the gap. No negative state was found to be stable in the gap.", "Counting from the valence-band top, the study from r²SCAN+rVV10's energies, in HSE06's gap of 0.2 eV, has no level in the gap.", "At a charge of 0, it has 5 Mg at 2.11 to 2.17 Å, where Bi had 7 Mg at 2.90 to 3.15 Å (of which 2 Mg are now 4.20 to 4.35 Å away), and lies 0.9 Å off the site, and 2 Mg atoms have moved 1.0 to 1.3 Å towards the defect's site.", "The remaining notes are on the crystal's structure and ground state.", "Spin–orbit coupling takes the ground state's density of states at the Fermi level from 0.00 to 0.03 per eV per atom."], "on_the_method": {"known_error": "This sort of defect wasn't checked systematically, but donors' levels deeper than 0.1 eV were 0.4 eV from measured ones on average, and anion vacancies' 0.2 eV."}}, "run_times": {"this_property": ["Our DFT code, r²SCAN DFPT permittivity and Born charges with their ground state (5 atoms, 320 k-points, further k-points of its own for the field's response): 42 s on 16 vCPUs (AMD EPYC).", "Our DFT code, RPA@r²SCAN dielectric matrix at one q-point with its ground state (5 atoms, 9 k-points, 1,238 empty bands, 150 eV screening cutoff): 15 s on 16 vCPUs (Intel Xeon).", "Our DFT code, DD-RSH-CAM single point (5 atoms, 144 k-points): 26 s on 16 vCPUs (Intel Xeon).", "Our DFT code, DD-RSH-CAM's screened stand-in single point with band energies, 2 runs (5 atoms, 144 k-points): 35 s (bands at 2 k-points) and 94 s (bands at 4 k-points) on 16 vCPUs (Intel Xeon).", "Our DFT code, r²SCAN single point, 2 runs (5 atoms): 4 s (75 k-points) and 11 s (320 k-points) on 4 vCPUs (Intel Xeon).", "Our DFT code, r²SCAN single point with band energies, 4 runs (5 atoms, 240 k-points): from 4 s (bands at 4 k-points) to 10 s (bands at 118 k-points) on 4 vCPUs, summing to 24 s.", "Our DFT code, HSE06 single point with band energies, 4 runs (5 atoms, 144 k-points): from 16 s (bands at 2 k-points) to 49 s (bands at 4 k-points) on 16 vCPUs, summing to 2.3 min.", "Our DFT code, r²SCAN single point with band energies (5 atoms, 196 k-points, bands at 4 k-points): 6 s on 4 vCPUs (Intel Xeon).", "Our DFT code, r²SCAN DFPT permittivity and Born charges with their ground state (5 atoms, 75 k-points): 2.3 min on 4 vCPUs (Intel Xeon).", "Our DFT code, r²SCAN DFPT Γ-point phonons with their ground state (5 atoms, 75 k-points): 4.1 min on 4 vCPUs (Intel Xeon).", "pydefect, finite-size charge corrections, 16 runs: 2 to 3 s each on 4 vCPUs (AMD EPYC), summing to 39 s.", "Its runs, timed or not, include those on the perfect crystal, and the semilocal search for the defect's structures."]}}